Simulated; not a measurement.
{"formula": "Mg3MnTe4", "space_group": "P-4m2", "property": "vacancy", "of": {"defect": "Te vacancy", "site": ["Te", "2g", 0, 0.5, 0.1268], "charge": 0}, "method": {"name": "r²SCAN+rVV10 supercell, relaxed in a fixed cell", "program": "dft", "known_error": "In 25 pure metals the vacancy's energy was 0.3 eV from the measured one on average and up to 1.1 eV off, and five vacancies other than O's in compounds with a gap were 0.2 to 1.1 eV too low; no alloy or metallic compound was checked, and of magnetic compounds only two oxides, whose O vacancies were 0.3 and 0.9 eV too high."}, "notes": ["It is in an antiferromagnetic supercell of 64 atoms that repeats every 12.8 Å.", "In the compound the chemical potential of Te is at most its element's, and wherever it is lower, the vacancy costs less by as much.", "Only the neutral defect was calculated, though in a crystal with a gap a charged one may cost less.", "An element's sites are numbered in the order in which the structure lists them.", "The values leave out spin–orbit coupling.", "The remaining notes are on the crystal's structure and ground state.", "Without a U, the gap in r²SCAN+rVV10 of a compound with moments on an open d shell can be several times too narrow.", "With spin–orbit coupling a gap in r²SCAN+rVV10 is usually too narrow, so it needn't be nearer the real one than the gap without.", "r²SCAN+rVV10 can choose the wrong magnetic order, or give one to a crystal that really has none."], "values": {"formation_energy_with_its_atom_put_in_its_element_eV": 3.9, "the_same_with_no_atom_moved_eV": 4.47, "element_as": "trigonal Te (space group P3_121)", "change_of_net_moment_muB": 0.0}, "structure": {"cell": {"a": 4.525, "c": 12.804}, "sites": [["Mg", "1a", 0, 0, 0], ["Mg", "2f", 0.5, 0.5, 0.2535], ["Mn", "1d", 0, 0, 0.5], ["Te", "2g", 0, 0.5, 0.1268], ["Te", "2g", 0, 0.5, 0.6194]], "relaxed_in": "r²SCAN+rVV10", "starting_structure": "a calculated one from the Materials Project"}, "ground_state": {"method": "r²SCAN+rVV10", "program": "dft", "energy_above_hull_meV_per_atom": 10, "magnetic_order": "antiferromagnetic"}, "notes_on_the_results": {"notes": ["Of the sites that DFT relaxed, the cheapest is Te1.", "Relaxing moves the nearest atoms: 4 Mg by 0.43 Å inwards on average.", "The crystal's gap in r²SCAN+rVV10 is 2.59 eV, and the vacancy leaves 2.0 electrons in it, about 0.4 eV above the valence band.", "A learned potential (PET-OMat) gave DFT its first guesses, and found no other low minimum by pushing the atoms around this vacancy. From the undistorted crystal, DFT reached the same energy. Also relaxed: Te2, 0.03 eV higher (its largest move is Mn's 0.57 Å and its shortest new contact is Mn–Mn at 3.56 Å)."]}, "run_times": {"this_property": ["The learned potential PET-OMat, relaxations of a supercell with a vacancy (63 atoms, 2 defect positions): 69 s on 16 vCPUs (AMD EPYC).", "r²SCAN+rVV10 relaxation in a fixed cell, 5 runs (4 k-points, spin-polarised): from 73 s (63 atoms, 4 steps) to 1.9 min (63 atoms, 6 steps) on 16 vCPUs (AMD EPYC), summing to 7.6 min.", "r²SCAN+rVV10 single point, 2 runs (16 atoms, spin-polarised): 23 s (16 k-points) and 53 s (48 k-points) on 4 vCPUs (AMD EPYC).", "r²SCAN+rVV10 single point, 4 runs (63 atoms, spin-polarised): from 65 s (4 k-points) to 2.5 min (12 k-points) on 16 vCPUs (AMD EPYC), summing to 6.7 min.", "Together these used 4.2 vCPU-hours.", "Its runs, timed or not, include those on the perfect crystal, but not any shared ones behind its element's energy."]}}